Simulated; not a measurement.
{"formula": "SrZnPF", "space_group": "P4/nmm", "property": "self-trapping of a carrier as a small polaron", "of": {"carrier": "hole"}, "method": {"name": "r²SCAN supercell at one k-point, searched from several distortions in PBEsol, with the carrier's self-interaction avoided by taking its energy from an orbital of the distorted, neutral cell and its forces from a run with a twentieth of it", "program": "VASP 6.6.1, with our DFT code for the permittivities", "known_error": "In 34 cases in oxides and halides, of which only three were free holes, it agreed with measurement on whether a carrier traps itself."}, "notes": ["The remaining notes are on the crystal's structure and ground state.", "The gap in r²SCAN is typically 20 to 30% too narrow, by our tests."], "structure": {"origin_choice": 2, "cell": {"a": 4.013, "c": 9.014}, "sites": [["Sr", "2c", 0.25, 0.25, 0.3412], ["Zn", "2a", 0.75, 0.25, 0], ["P", "2c", 0.25, 0.25, 0.8392], ["F", "2b", 0.75, 0.25, 0.5]], "relaxed_in": "r²SCAN", "starting_structure": "a measured one from the Crystallography Open Database"}, "values": {"trapping_energy_eV": 0.0}, "ground_state": {"method": "r²SCAN", "program": "our DFT code", "energy_above_hull_meV_per_atom": 0, "magnetic_order": "none"}, "notes_on_the_results": {"notes": ["The supercell has 64 atoms, and its images lie 11.4 Å apart. In that cell, at one mean-value k-point, away from Γ, VASP relaxed four starting distortions with PBEsol, in which none bound the hole, and then the likeliest of them with r²SCAN. In r²SCAN, at that k-point, the undistorted cell's highest filled orbital is 73% on P, 21% on Zn and 6% on Sr, counting only what lies within spheres about the atoms.", "No self-trapped hole was found. From the likeliest starting structure it spread too far to count as localised in both functionals, even when the forces that it exerts on the atoms were artificially increased. So the trapping energy is given as 0. A large polaron, wider than the cell, isn't ruled out.", "A starting distortion around a single atom was calculated for P, Zn and F, and for no other element. The valence-band top is mixed with Zn's 3d levels, which r²SCAN puts too high. That favours a free hole, so a hole that would trap itself may have been missed."]}, "run_times": {"this_property": ["Our DFT code, r²SCAN single point (8 atoms, 64 k-points): 5 s on 4 vCPUs (AMD EPYC).", "Our DFT code, r²SCAN DFPT Γ-point phonons, permittivity and Born charges with their ground state (8 atoms, 144 k-points, 1,152-point k-mesh for the density and further k-points of its own for the field's response): 47 s on 16 vCPUs (AMD EPYC)."]}}